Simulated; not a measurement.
{"material": "amorphous Hf₇₆Ti₁₃La₁₁ oxide", "family": "amorphous high-κ oxides", "design": {"base": "Hf", "second": "Ti", "second_percent": 13, "third": "La", "third_percent": 11, "fourth": null, "fourth_percent": 0, "nitrogen": 0}, "nominal_atomic_percent": {"Hf": 25.81, "La": 3.74, "O": 66.04, "Ti": 4.41}, "method": "One cell of this glass, which learned potentials quenched from the melt and DFT then relaxed. One cell's values scatter about the glass's. Springs kept the hot anions from pairing. So fast a quench leaves more disorder than a real glass has, and the composition may really crystallise or unmix. VASP then calculated the cells in r²SCAN+rVV10 at one k-point, without spin. A learned potential proposes how the ions follow a strain or a field, and directions in which it slides are pinned. That can leave one cell's modulus a fifth too high. The moduli are Voigt's averages, an upper bound. Neighbours are counted within 1.32 times the cation's usual distance to its three nearest anions, and their means are over the cations. The mean bond length averages each kind of bond's median. The formation energy is from the elements' crystals and molecules, with no correction. The electrons' responses are plain r²SCAN's. The spectrum is of independent electrons on a finer mesh, with the empty bands raised by HSE06's shift. Tauc's line is fitted where α is 30,000 to 200,000 per cm, and no gap is given where it ends well below the cells' lowest transitions. The index is at 633 nm, from ε∞ in a finite field, with that spectrum's dispersion.", "check_against_measurements": {"summary": "Against measurements on dense films and bulk glasses of oxides and oxynitrides, this method's mean error, and its root-mean-square error in a change, were: density 1% low and 5% (45 cases); Young's modulus 18% low and 21% (29 cases); index 1% high and 3% (34 cases); dielectric constant κ 3% low and 37% (76 cases); Tauc gap 13% low and 23% (31 cases, and 1 with no value). Over amorphous materials of all sorts, they were 1% high and 2% for 50 bond lengths, and 1% high and 13% for 53 coordination numbers. No formation energy or thermal conductivity was compared.", "properties": {"density": {"bar": "met", "least_change_taken_as_resolved": "12%"}, "Young's modulus": {"bar": "missed, with an error in a change of 21% (23% among films), against a bar of 11% and 64% for predicting no change", "least_change_taken_as_resolved": "26%"}, "refractive index": {"bar": "missed, with an error in a change of 4.1% among films, against a bar of 3.5% and 19% for predicting no change", "least_change_taken_as_resolved": "7%"}, "dielectric constant κ": {"bar": "missed, with an error in a change of 37% (45% among films), against a bar of 15% and 90% for predicting no change", "least_change_taken_as_resolved": "57%"}, "Tauc gap": {"bar": "missed, with an error in a change of 23%, against a bar of 9% and 39% for predicting no change", "least_change_taken_as_resolved": "26%"}, "mean bond length": {"bar": "missed, with an error in a change of 2.7% among films, against a bar of 2% and 22% for predicting no change", "least_change_taken_as_resolved": "4%"}, "mean coordination number": {"bar": "missed, with an error in a change of 13% (15% among films), against a bar of 10% and 69% for predicting no change", "least_change_taken_as_resolved": "17%"}}}, "atoms_in_the_cell": {"Hf": 26, "La": 4, "O": 68, "Ti": 5}, "density_g_per_cm3": 8.372, "youngs_modulus_gpa": 143.767, "mean_coordination": 6.371, "mean_bond_length_angstrom": 2.138, "formation_energy_ev_per_atom": -3.679, "bulk_modulus_gpa": 131.097, "shear_modulus_gpa": 54.572, "failures": [], "structure_from_the_learned_potential": {"cubic_cell_side_angstrom": 10.938, "positions_angstrom": {"Hf": [[6.403, 1.113, 9.471], [1.796, 5.832, 10.713], [10.613, 8.149, 10.052], [1.777, 9.204, 1.334], [5.738, 2.988, 3.508], [6.975, 8.596, 2.91], [1.24, 1.951, 7.981], [9.089, 7.872, 7.35], [0.663, 3.342, 4.683], [2.862, 1.232, 3.967], [9.256, 10.717, 0.911], [5.128, 7.326, 0.641], [4.528, 0.198, 1.531], [8.973, 0.015, 7.348], [8.979, 6.178, 4.501], [4.084, 6.898, 8.469], [3.208, 5.015, 3.057], [9.311, 2.826, 9.827], [3.766, 8.602, 4.029], [9.029, 3.289, 2.744], [0.221, 5.301, 7.935], [5.691, 3.713, 0.416], [4.771, 0.782, 6.702], [1.337, 8.8, 7.042], [2.831, 10.419, 9.346], [6.322, 9.058, 6.085]], "La": [[1.138, 2.375, 0.766], [10.669, 10.028, 4.216], [8.086, 3.508, 6.599], [8.547, 6.024, 0.832]], "O": [[3.056, 10.303, 3.07], [0.833, 3.699, 6.735], [0.246, 10.398, 1.822], [10.314, 9.406, 6.505], [2.973, 8.506, 8.222], [2.237, 5.584, 8.692], [4.37, 9.946, 5.721], [3.491, 9.817, 0.309], [8.552, 7.247, 9.373], [10.911, 2.586, 2.905], [5.67, 7.929, 9.552], [7.386, 10.567, 10.504], [7.384, 9.019, 7.844], [10.824, 5.936, 10.003], [2.137, 1.274, 9.761], [6.195, 5.639, 0.218], [7.053, 3.757, 2.097], [5.068, 9.03, 2.208], [3.208, 2.277, 7.326], [5.66, 7.751, 4.444], [5.886, 1.043, 2.754], [10.397, 1.343, 7.387], [4.574, 1.748, 4.921], [9.524, 5.254, 2.737], [1.172, 1.243, 4.958], [4.603, 5.189, 7.198], [9.588, 3.982, 4.823], [10.107, 1.152, 10.708], [0.082, 7.563, 8.149], [4.481, 3.603, 2.026], [7.206, 2.889, 10.272], [4.825, 4.57, 4.413], [9.282, 4.217, 8.363], [4.339, 3.923, 9.789], [2.111, 7.949, 2.889], [6.616, 10.083, 4.296], [5.194, 1.482, 0.116], [1.867, 8.93, 5.151], [1.145, 9.539, 10.201], [0.498, 3.285, 9.388], [9.309, 8.732, 0.464], [8.192, 1.493, 8.515], [9.488, 3.687, 0.678], [2.975, 1.407, 1.892], [6.675, 0.184, 6.745], [0.967, 7.475, 0.656], [9.579, 6.033, 6.602], [8.609, 1.255, 2.22], [1.801, 10.755, 7.597], [7.062, 5.424, 5.471], [7.739, 6.831, 3.02], [3.395, 6.63, 4.641], [3.485, 6.935, 10.463], [2.537, 3.18, 3.853], [7.531, 2.441, 4.336], [4.274, 6.401, 2.118], [8.575, 9.864, 2.805], [6.999, 8.135, 0.805], [5.249, 7.483, 6.863], [8.908, 0.346, 5.194], [2.061, 4.579, 1.249], [4.712, 0.1, 8.679], [10.509, 7.52, 4.236], [1.321, 6.682, 6.356], [8.086, 8.033, 5.549], [1.236, 5.233, 3.949], [9.47, 9.621, 8.887], [5.767, 2.512, 7.742]], "Ti": [[7.443, 8.689, 9.826], [4.303, 3.592, 8.05], [1.331, 6.954, 4.583], [7.701, 0.557, 3.781], [5.331, 6.057, 5.476]]}}, "structure_relaxed_by_dft": {"cubic_cell_side_angstrom": 10.897, "positions_angstrom": {"Hf": [[6.381, 1.124, 9.419], [1.781, 5.772, 10.659], [10.588, 8.1, 10.023], [1.786, 9.171, 1.326], [5.717, 3.0, 3.493], [6.962, 8.544, 2.913], [1.249, 1.932, 7.963], [9.042, 7.835, 7.319], [0.664, 3.32, 4.677], [2.861, 1.212, 3.955], [9.211, 10.666, 0.894], [5.079, 7.339, 0.648], [4.528, 0.197, 1.514], [8.926, 0.01, 7.317], [8.935, 6.131, 4.482], [4.062, 6.855, 8.441], [3.178, 4.999, 3.044], [9.294, 2.797, 9.778], [3.751, 8.565, 4.002], [9.0, 3.272, 2.731], [0.218, 5.277, 7.897], [5.669, 3.702, 0.407], [4.742, 0.786, 6.671], [1.321, 8.764, 7.008], [2.838, 10.355, 9.305], [6.293, 9.025, 6.067]], "La": [[1.127, 2.343, 0.777], [10.639, 10.029, 4.191], [8.025, 3.508, 6.589], [8.485, 5.968, 0.814]], "O": [[3.013, 10.245, 3.016], [0.85, 3.676, 6.713], [0.249, 10.368, 1.81], [10.267, 9.377, 6.483], [2.942, 8.46, 8.208], [2.23, 5.556, 8.635], [4.338, 9.924, 5.668], [3.525, 9.735, 0.295], [8.501, 7.212, 9.326], [10.863, 2.522, 2.921], [5.645, 7.911, 9.514], [7.369, 10.545, 10.471], [7.364, 9.013, 7.813], [10.763, 5.909, 9.965], [2.154, 1.258, 9.734], [6.135, 5.637, 0.221], [7.037, 3.747, 2.061], [5.061, 9.022, 2.224], [3.204, 2.259, 7.281], [5.64, 7.722, 4.433], [5.874, 1.039, 2.749], [10.361, 1.335, 7.407], [4.572, 1.758, 4.893], [9.517, 5.234, 2.717], [1.184, 1.222, 4.973], [4.601, 5.175, 7.164], [9.552, 3.97, 4.805], [10.079, 1.126, 10.644], [0.07, 7.528, 8.115], [4.468, 3.615, 2.019], [7.196, 2.908, 10.213], [4.776, 4.545, 4.408], [9.269, 4.193, 8.32], [4.31, 3.948, 9.742], [2.079, 7.89, 2.88], [6.601, 10.047, 4.291], [5.183, 1.5, 0.109], [1.858, 8.909, 5.121], [1.147, 9.509, 10.181], [0.525, 3.291, 9.374], [9.272, 8.675, 0.467], [8.158, 1.508, 8.468], [9.473, 3.645, 0.683], [2.993, 1.41, 1.883], [6.647, 0.198, 6.733], [0.998, 7.433, 0.64], [9.533, 6.001, 6.573], [8.568, 1.248, 2.191], [1.814, 10.719, 7.559], [7.02, 5.4, 5.438], [7.682, 6.76, 3.004], [3.387, 6.611, 4.652], [3.467, 6.878, 10.425], [2.528, 3.152, 3.836], [7.506, 2.447, 4.31], [4.259, 6.418, 2.151], [8.544, 9.828, 2.793], [6.969, 8.118, 0.811], [5.204, 7.473, 6.842], [8.877, 0.372, 5.186], [2.048, 4.548, 1.262], [4.701, 0.102, 8.646], [10.45, 7.498, 4.229], [1.31, 6.673, 6.328], [8.041, 7.999, 5.516], [1.225, 5.205, 3.949], [9.436, 9.567, 8.866], [5.743, 2.518, 7.708]], "Ti": [[7.417, 8.653, 9.803], [4.274, 3.589, 8.01], [1.305, 6.943, 4.546], [7.662, 0.56, 3.759], [5.275, 6.043, 5.447]]}}, "run_times": ["melt and quench on the learned potential PET-MAD-S 1.6 (with VASP's single points, to correct its pressure), 6 runs (98 to 103 atoms): 4,919 to 9,970 s each on 4 vCPUs (AMD EPYC, Intel Xeon).", "r²SCAN+rVV10 relaxation in VASP, 6 runs (98 to 103 atoms): 814 to 2,380 s each on 16 vCPUs (AMD EPYC).", "r²SCAN response to a field in VASP, 4 runs (100 to 103 atoms): 2,932 to 3,840 s each on 16 vCPUs (AMD EPYC).", "r²SCAN+rVV10 force constants in VASP, 4 runs (100 to 103 atoms): 713 to 1,452 s each on 16 vCPUs (AMD EPYC, Intel Xeon).", "r²SCAN+rVV10 elastic constants in VASP, 6 runs (98 to 103 atoms): 1,096 to 3,545 s each on 16 vCPUs (AMD EPYC).", "HSE06 levels in VASP, 4 runs (100 to 103 atoms): 343 to 579 s each on 16 vCPUs (AMD EPYC).", "r²SCAN optical spectrum in VASP, 4 runs (100 to 103 atoms): 1,116 to 1,458 s each on 16 vCPUs (AMD EPYC)."]}